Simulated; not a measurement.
{"film": "amorphous Si₃N₄", "guest": "Zr", "method": "Plane-wave PAW DFT in our DFT code, at Γ, in fixed periodic cells with one added atom of the guest. Many starts were proposed by a learned potential, and r²SCAN found every structure here, with a cutoff of 330 eV, coarse grids and a held total spin. Energies are single points at those structures, with a free spin and the program's search for lower electronic states, in r²SCAN, r²SCAN+rVV10 and PBEsol at 570 eV, and in HSE06 and DD-PBE0 at 510 eV. (The cutoffs are smooth, and the program's warnings quote their upper ends, 10% higher.) Another method may prefer another site, spin or path than r²SCAN's. DD-PBE0 is PBE0 with 1/ε∞ of exact exchange, here 0.24. A full shell with a wide gap was tested for a magnetic state only in r²SCAN. There is no spin–orbit coupling, and no thermal or zero-point term. A cell's highest filled and lowest empty Kohn–Sham levels are given where they lie at the guest, shifted for its images, which can put them outside the gap.", "cells": "The film is modelled by 6 periodic cells, with no surface, which were chosen from 32 for a low energy, a wide gap and few dangling bonds. First learned NEP potentials quenched them from the melt at a median rate of about 20 K/ps and a chosen density, with springs against gas molecules, and the learned PET-MAD-S 1.6 annealed those. r²SCAN, in an earlier build of our DFT code, then aged each by keeping whichever of over 100 local disturbances lowered it, and r²SCAN+rVV10 relaxed it to zero stress. This record uses 4 of them.", "check_against_measurements": "We found no measured energy of solution or charge level to check these against. Ten ions' bonds in silica, two silicate glasses and As₂Se₃ were a mean of 3.7% from those in X-ray absorption, and mostly too long, which missed our mark of 3%. The measured ions have compensating charges nearby, which these lack, and six are in a glass of another composition.", "known_errors": "Cells scatter by a median 0.14 eV, and in 10 trials another seed's first search moved the stablest energy by a mean of 0.15 eV (each about 6% of a typical one), and at worst by 0.65 eV. In cells four times as large, 9 energies at charge +1 moved by a mean of 0.02 eV (about 1%), 16 at +2 by 0.10 eV (2%), and 10 at higher charges by 0.25 eV (5%), and at worst by 0.53 eV. About a tenth of charged sites have a potential that is centred away from the guest, and can be further off. VASP's r²SCAN, at the same structures, differed from 21 energies of solution by a mean of 0.04 eV (1.5%). A search twice as hard found a site over 0.1 eV lower for 16 of 81 charges, and ended that much higher for 3. Real films have rarer and deeper sites, and other defects, than a few small cells do, and their density may differ.", "film_alone": {"atoms_in_a_cell": {"N": 64, "Si": 48}, "density_g_per_cm3": 3.08, "r²SCAN_permittivity_at_Γ_as_a_median_of_three_cells": {"static": 8.44, "optical": 4.11}, "gap_at_Γ_eV": {"r²SCAN": 3.44, "r²SCAN+rVV10": 3.4, "PBEsol": 2.91, "HSE06": 4.31, "DD-PBE0": 4.98}, "flaws_summed_over_these_cells": {"N with 4 bonds": 14, "N with 2 bonds": 8, "Si with 5 bonds": 6}}, "definitions": "An energy of solution is that of moving one atom from its own crystal (hcp Zr, relaxed in each semilocal method on a dense mesh), or from the vacuum, to the lowest site found in a cell. Any electrons go to or from the middle of that method's gap. A real contact sets another Fermi level, and each eV higher adds the charge × 1 eV, so a negative energy needn't mean that the metal dissolves. A charge is the whole cell's, and needn't be the guest's oxidation state. Its images are corrected by Kumagai and Oba's scheme. Charges from 0 to +4 were tried. A learned potential relaxed over 100 starts in a cell, in its voids and its bonds, and at each charge r²SCAN relaxed the lowest few and some others. The guest replaces no atom, so a slow reaction with the film could end lower. A charge has values only if r²SCAN leaves no loose electron, hole or spin in the film in at least half of the cells, though the film's own bonds may take up or give a pair of electrons. A level under 0 or over the gap lies in a band. Two of the film's atoms count as bonded up to 0.33 Å over their covalent radii's sum, unless both are Si, Ge, B or P and they share two or more N, O or C neighbours. A bond is listed as broken or made only if their distance also changes by over 0.5 Å, and a metal's contacts with metals, Si or Ge aren't listed.", "stablest_charge_at_mid-gap": {"r²SCAN": "0", "r²SCAN+rVV10": "0", "PBEsol": "0", "HSE06": "0", "DD-PBE0": "0"}, "its_mean_energy_of_solution_eV": {"from_its_crystal": {"r²SCAN": -0.51, "r²SCAN+rVV10": -0.68, "PBEsol": -0.4}, "from_the_free_atom": {"r²SCAN": -6.18, "r²SCAN+rVV10": -6.63, "PBEsol": -7.19, "HSE06": -6.24, "DD-PBE0": -6.25}}, "references'_moments_μB": {"the_free_atom": 4.0}, "mean_charge_levels_over_the_valence_edge_eV": {"r²SCAN": {"+4/+2": 0.45, "+2/0": 1.31}, "r²SCAN+rVV10": {"+4/+2": 0.43, "+2/0": 1.32}, "PBEsol": {"+4/+2": 0.33, "+2/0": 1.19}, "HSE06": {"+4/+2": 1.12, "+2/0": 1.89}, "DD-PBE0": {"+4/+2": 1.45, "+2/0": 2.23}}, "methods_agree_on": {"the_stablest_charge": true, "the_sign_from_its_crystal": true, "the_sign_from_the_free_atom": true}, "by_charge": {"0": {"mean_from_its_crystal_eV": {"r²SCAN": -0.51, "r²SCAN+rVV10": -0.68, "PBEsol": -0.4}, "mean_from_the_free_atom_eV": {"r²SCAN": -6.18, "r²SCAN+rVV10": -6.63, "PBEsol": -7.19, "HSE06": -6.24, "DD-PBE0": -6.25}, "r²SCAN_lowest_sites": {"cell 1": {"from_its_crystal_eV": -0.34, "film's_bonds_changed": {"broken": {"Si–N": 5}, "made": {"Si–N": 4}}, "neighbours_Å": "N 2.30, N 2.31, N 2.35, N 2.36, Si 2.52, N 2.58, Si 2.62", "guest's_Bader_charge_e": 1.93, "cell's_moment_μB": 0, "highest_filled_level": {"over_the_film's_valence_edge_eV": 0.94, "share_on_the_guest": 0.3}, "lowest_empty_level": {"over_the_film's_valence_edge_eV": 3.0, "share_on_the_guest": 0.57}, "atoms_within_3.6_Å_of_the_guest_xyz": "N -0.76 0.29 2.15; N -1.59 -1.68 0.08; N 1.05 -0.21 -2.10; N 0.91 -2.03 0.78; Si 2.36 0.28 0.86; N -1.43 2.12 0.27; Si 0.28 2.47 0.80; Si -0.59 -2.75 0.93; Si -2.07 1.28 1.68; N -2.52 -0.58 -1.69; Si 0.60 0.81 3.06; Si -1.83 -2.15 -1.64; Si -3.16 -0.83 -0.02; N 1.65 2.37 -1.62; Si 2.67 -1.06 -1.66; N 2.09 0.05 2.58; Si 1.11 1.39 -2.83; N 3.36 -0.90 -0.09; Si 0.70 -1.64 -3.04"}, "cell 2": {"from_its_crystal_eV": -0.81, "film's_bonds_changed": {"broken": {"Si–N": 10}, "made": {"Si–N": 5, "Si–Si": 1}}, "neighbours_Å": "N 2.07, N 2.15, N 2.19, N 2.26, N 2.31, Si 2.93", "cell's_moment_μB": 0, "highest_filled_level": {"over_the_film's_valence_edge_eV": 0.2, "share_on_the_guest": 0.04}, "lowest_empty_level": {"over_the_film's_valence_edge_eV": 2.85, "share_on_the_guest": 0.38}, "atoms_within_3.6_Å_of_the_guest_xyz": "N 1.81 0.92 -0.40; N 0.05 -2.13 -0.32; N -1.81 0.25 1.22; N -0.64 -0.13 -2.16; N 1.11 -0.57 1.94; Si -2.76 -0.83 0.24; Si -1.96 2.03 -0.77; Si -2.00 -1.12 -1.93; N -0.12 2.26 2.10; Si 3.11 -0.19 -0.71; Si 1.79 2.33 -1.37; Si -1.60 1.43 2.47; Si -0.96 -3.11 0.61; Si 1.58 -2.82 -0.77; N 2.49 -1.61 -1.51; Si 2.70 -0.01 2.05; Si 0.39 -1.83 2.84; Si 0.10 0.82 -3.32"}, "cell 3": {"from_its_crystal_eV": -0.05, "film's_bonds_changed": {"broken": {"Si–N": 5}, "made": {"Si–N": 2, "Si–Si": 1}}, "neighbours_Å": "N 2.01, N 2.10, N 2.14, N 2.14, N 2.63, Si 2.96", "guest's_Bader_charge_e": 2.38, "cell's_moment_μB": 0, "highest_filled_level": {"over_the_film's_valence_edge_eV": 0.76, "share_on_the_guest": 0.06}, "lowest_empty_level": {"over_the_film's_valence_edge_eV": 3.2, "share_on_the_guest": 0.52}, "atoms_within_3.6_Å_of_the_guest_xyz": "N -1.21 1.52 -0.53; N 1.80 0.96 -0.46; N -0.36 0.34 2.08; N -1.40 -1.53 -0.57; N 2.07 -0.84 1.40; Si -0.34 -2.79 -0.76; Si 1.11 -0.19 2.72; Si 1.03 -0.91 -2.62; N 1.09 -2.38 -1.63; Si 3.05 0.30 0.46; Si -2.57 1.72 0.55; Si 1.88 1.47 -2.08; N 0.43 -3.07 0.83; Si -3.03 -1.08 -0.48; Si -0.99 2.46 -1.93; N -3.30 0.13 0.83; Si 2.04 -2.57 1.31; Si -0.97 1.62 3.03"}, "cell 4": {"from_its_crystal_eV": -0.84, "film's_bonds_changed": {"broken": {"Si–N": 4}, "made": {"Si–N": 3}}, "neighbours_Å": "N 2.12, N 2.20, N 2.26, N 2.42, Si 2.57, Si 2.67", "guest's_Bader_charge_e": 2.02, "cell's_moment_μB": 0, "highest_filled_level": {"over_the_film's_valence_edge_eV": 0.61, "share_on_the_guest": 0.2}, "lowest_empty_level": {"over_the_film's_valence_edge_eV": 2.51, "share_on_the_guest": 0.52}, "atoms_within_3.6_Å_of_the_guest_xyz": "N -0.18 -0.99 1.86; N 1.47 1.57 0.46; N 0.61 -2.15 -0.35; N -0.08 1.72 -1.70; Si 0.77 0.26 -2.44; Si -2.39 1.16 0.28; Si 0.01 -2.57 1.26; N -1.60 1.81 1.73; Si 0.79 2.81 -0.62; N 2.49 0.31 -1.84; Si 2.87 1.54 -0.75; Si -0.13 -2.82 -1.84; Si 0.59 -0.47 3.30; Si 1.87 1.97 2.09; N 2.04 0.47 2.90"}}}, "+1": {"mean_from_its_crystal_eV": {"r²SCAN": 0.11, "r²SCAN+rVV10": -0.09, "PBEsol": 0.18}, "mean_from_the_free_atom_eV": {"r²SCAN": -5.56, "r²SCAN+rVV10": -6.04, "PBEsol": -6.61, "HSE06": -5.72, "DD-PBE0": -5.73}, "r²SCAN_lowest_sites": {"cell 1": {"from_its_crystal_eV": 0.35, "charge_correction_in_that_eV": 0.26, "film's_bonds_changed": {"broken": {"Si–N": 5}, "made": {"Si–N": 3}}, "neighbours_Å": "N 2.23, N 2.23, N 2.25, N 2.36, N 2.57, Si 2.65, Si 2.76", "guest's_Bader_charge_e": 2.1, "cell's_moment_μB": 1.0, "guest's_Hirshfeld_moment_μB": 0.41, "highest_filled_level": {"over_the_film's_valence_edge_eV": 0.18, "share_on_the_guest": 0.32}, "lowest_empty_level": {"over_the_film's_valence_edge_eV": 1.29, "share_on_the_guest": 0.32}, "atoms_within_3.6_Å_of_the_guest_xyz": "N -1.56 -1.59 0.12; N 0.96 -1.88 0.73; N -0.68 0.38 2.11; N 1.14 -0.05 -2.06; N -1.28 2.22 0.25; Si 2.44 0.50 0.91; Si 0.40 2.61 0.79; Si -0.52 -2.65 0.96; N -2.35 -0.40 -1.65; Si -1.98 1.42 1.68; Si -1.75 -2.02 -1.64; Si -3.10 -0.68 -0.02; Si 0.66 0.91 3.08; Si 2.76 -0.88 -1.67; N 2.15 0.17 2.58; Si 1.19 1.55 -2.81; N 3.38 -0.67 -0.07; N 1.73 2.54 -1.59; Si 0.79 -1.49 -3.03"}, "cell 2": {"from_its_crystal_eV": 0.21, "charge_correction_in_that_eV": 0.29, "film's_bonds_changed": {"broken": {"Si–N": 5}, "made": {"Si–N": 1, "Si–Si": 1}}, "neighbours_Å": "N 2.05, N 2.09, N 2.15, N 2.28, N 2.32, N 3.05", "cell's_moment_μB": 1.0, "guest's_Hirshfeld_moment_μB": 0.13, "atoms_within_3.6_Å_of_the_guest_xyz": "N 1.75 0.92 -0.52; N -1.82 0.61 0.83; N 1.07 -0.67 1.74; N -0.61 -0.21 -2.19; N -0.15 -2.25 -0.56; Si -2.25 1.62 -0.53; Si -1.28 -1.73 -1.84; N -0.16 2.26 2.05; Si 3.00 -0.23 -0.86; Si -1.67 1.47 2.33; Si 2.65 -0.06 1.88; Si 1.73 2.31 -1.51; Si 0.26 -1.89 2.65; N 2.35 -1.65 -1.67; Si 1.52 -2.92 -0.95; Si -1.16 -3.24 0.49; Si 0.01 0.75 -3.45; N -1.31 -1.30 3.04"}, "cell 3": {"from_its_crystal_eV": 0.31, "charge_correction_in_that_eV": 0.29, "film's_bonds_changed": "none", "neighbours_Å": "N 2.17, N 2.27, N 2.30, N 2.58, Si 2.61, N 2.86", "guest's_Bader_charge_e": 1.72, "cell's_moment_μB": 1.0, "guest's_Hirshfeld_moment_μB": 0.62, "highest_filled_level": {"over_the_film's_valence_edge_eV": 0.8, "share_on_the_guest": 0.57}, "lowest_empty_level": {"over_the_film's_valence_edge_eV": 2.36, "share_on_the_guest": 0.42}, "atoms_within_3.6_Å_of_the_guest_xyz": "N 1.41 -0.98 1.33; N -2.15 -0.73 0.00; N -0.81 -0.07 -2.15; N -0.72 0.29 2.46; Si 0.61 1.34 -2.15; Si 0.16 -1.23 2.43; N 1.42 -1.62 -1.88; Si -1.70 -2.31 -0.17; Si -0.17 -1.60 -2.51; N -0.63 -2.66 1.48; Si -3.32 0.44 -0.24; N -1.03 -2.80 -1.68; N -3.00 1.42 1.17; Si -1.89 1.00 -2.83; N 2.07 2.13 -1.96; Si 0.20 1.81 3.08"}, "cell 4": {"from_its_crystal_eV": -0.43, "charge_correction_in_that_eV": 0.32, "film's_bonds_changed": {"broken": {"Si–N": 3}, "made": {"Si–N": 2}}, "neighbours_Å": "N 2.09, N 2.17, N 2.26, N 2.43, Si 2.66, N 2.82", "guest's_Bader_charge_e": 1.92, "cell's_moment_μB": 1.0, "guest's_Hirshfeld_moment_μB": 0.52, "highest_filled_level": {"over_the_film's_valence_edge_eV": 0.9, "share_on_the_guest": 0.44}, "lowest_empty_level": {"over_the_film's_valence_edge_eV": 2.29, "share_on_the_guest": 0.52}, "atoms_within_3.6_Å_of_the_guest_xyz": "N -0.25 -1.06 1.79; N 1.47 1.56 0.29; N 0.66 -2.11 -0.47; N -0.12 1.54 -1.88; Si -2.42 1.12 0.08; Si 0.01 -2.59 1.10; N -1.58 1.76 1.53; Si 0.77 0.17 -2.73; Si 0.75 2.71 -0.86; N 2.37 0.17 -1.95; Si 0.57 -0.49 3.17; Si 1.88 1.96 1.92; Si 2.83 1.47 -0.93; Si -0.05 -2.67 -1.98; N 2.03 0.44 2.71; N 0.22 -1.48 -3.15"}}}, "+2": {"mean_from_its_crystal_eV": {"r²SCAN": 0.31, "r²SCAN+rVV10": 0.08, "PBEsol": 0.13}, "mean_from_the_free_atom_eV": {"r²SCAN": -5.36, "r²SCAN+rVV10": -5.88, "PBEsol": -6.66, "HSE06": -5.72, "DD-PBE0": -5.74}, "r²SCAN_lowest_sites": {"cell 1": {"from_its_crystal_eV": 0.97, "charge_correction_in_that_eV": 0.85, "film's_bonds_changed": {"broken": {"Si–N": 4}, "made": {"Si–N": 2, "Si–Si": 1}}, "neighbours_Å": "N 2.13, N 2.19, N 2.25, N 2.28, N 2.38, N 2.42, N 2.60", "guest's_Bader_charge_e": 2.41, "cell's_moment_μB": 0, "lowest_empty_level": {"over_the_film's_valence_edge_eV": 1.5, "share_on_the_guest": 0.51}, "atoms_within_3.6_Å_of_the_guest_xyz": "N 1.45 1.38 0.73; N 1.39 -0.04 -1.69; N -1.96 -0.26 -1.08; N -1.43 -1.65 0.64; N 1.05 -1.80 1.13; N -1.10 2.04 0.67; N -0.52 -0.03 2.55; Si -0.40 -1.78 2.02; Si 0.48 2.63 1.26; Si -2.91 -0.76 0.32; Si -1.17 -2.68 -0.80; Si -1.79 1.24 2.15; Si 1.06 -1.57 -2.55; Si 2.86 0.77 1.44; Si 1.43 1.57 -2.53; Si 2.99 -0.81 -1.20; N -0.50 -2.30 -2.40"}, "cell 2": {"from_its_crystal_eV": -0.06, "charge_correction_in_that_eV": 0.83, "film's_bonds_changed": {"broken": {"Si–N": 5}, "made": {"Si–N": 4}}, "neighbours_Å": "N 2.11, N 2.11, N 2.23, N 2.28, N 2.44, Si 2.76, N 2.83", "guest's_Bader_charge_e": 2.4, "cell's_moment_μB": 0, "highest_filled_level": {"over_the_film's_valence_edge_eV": -0.5, "share_on_the_guest": 0.05}, "lowest_empty_level": {"over_the_film's_valence_edge_eV": 2.19, "share_on_the_guest": 0.5}, "atoms_within_3.6_Å_of_the_guest_xyz": "N -1.70 0.03 1.25; N 1.86 0.83 -0.56; N 1.17 -0.73 1.75; N -0.38 -0.29 -2.23; N 0.18 -2.34 -0.68; Si -2.00 1.71 -0.84; N -0.05 2.11 1.89; Si -0.33 -1.94 -2.28; Si -1.54 1.32 2.37; Si 3.13 -0.29 -0.90; Si 1.87 2.22 -1.54; Si 2.75 -0.15 1.85; Si 0.37 -1.95 2.67; Si -0.94 -3.28 0.29; Si -2.59 -1.34 2.02; N 2.56 -1.76 -1.72; Si 0.17 0.73 -3.48; N -2.51 -2.52 0.35"}, "cell 3": {"from_its_crystal_eV": 0.45, "charge_correction_in_that_eV": 0.98, "film's_bonds_changed": {"broken": {"Si–N": 4}, "made": {"Si–N": 1, "Si–Si": 1}}, "neighbours_Å": "N 2.06, N 2.14, N 2.18, N 2.33, N 2.39, N 2.48", "cell's_moment_μB": 0, "lowest_empty_level": {"over_the_film's_valence_edge_eV": 1.5, "share_on_the_guest": 0.54}, "atoms_within_3.6_Å_of_the_guest_xyz": "N -0.43 1.49 -1.36; N -2.11 0.23 0.27; N 1.57 -0.03 1.51; N 1.56 -0.75 -1.56; N -1.09 -1.64 -1.36; N -0.40 -1.59 1.86; Si 0.35 -0.16 2.72; Si -2.53 -1.24 -0.36; Si 0.28 -1.47 -2.48; N -0.56 1.31 2.82; Si 0.72 2.46 -2.13; Si 2.57 -2.04 -0.79; Si 0.86 -2.92 1.59; Si -3.17 1.54 0.14; N 1.55 -3.19 0.00; Si -1.69 2.12 -2.36"}, "cell 4": {"from_its_crystal_eV": -0.13, "charge_correction_in_that_eV": 0.9, "film's_bonds_changed": {"broken": {"Si–N": 3}, "made": {"Si–N": 1}}, "neighbours_Å": "N 2.11, N 2.16, N 2.19, N 2.22, Si 2.46, N 2.48, N 2.64", "guest's_Bader_charge_e": 2.08, "cell's_moment_μB": 0, "highest_filled_level": {"over_the_film's_valence_edge_eV": -0.35, "share_on_the_guest": 0.27}, "lowest_empty_level": {"over_the_film's_valence_edge_eV": 1.92, "share_on_the_guest": 0.49}, "atoms_within_3.6_Å_of_the_guest_xyz": "N -1.44 -0.37 1.50; N 1.23 -1.53 0.90; N 0.73 0.22 -2.05; N 0.61 2.12 -0.27; Si 1.67 -0.22 1.79; N -0.89 -2.25 -0.55; N -1.91 1.25 -1.32; Si -2.19 -1.58 0.52; Si 0.82 -2.68 -0.20; Si 1.58 1.64 -1.72; Si -1.07 2.58 -0.63; Si -1.11 0.07 3.10; Si -1.62 0.55 -2.91; Si 1.64 -1.02 -2.79; N 1.55 -2.45 -1.77; N -1.76 2.80 0.87; N 0.66 0.08 3.41; Si 1.31 3.04 1.16; N -3.36 -0.95 -0.54"}}}, "+3": {"mean_from_its_crystal_eV": {"r²SCAN": 1.65, "r²SCAN+rVV10": 1.43, "PBEsol": 1.43}, "mean_from_the_free_atom_eV": {"r²SCAN": -4.01, "r²SCAN+rVV10": -4.53, "PBEsol": -5.36, "HSE06": -4.64, "DD-PBE0": -4.65}, "r²SCAN_lowest_sites": {"cell 1": {"from_its_crystal_eV": 2.32, "charge_correction_in_that_eV": 1.67, "film's_bonds_changed": {"broken": {"Si–N": 5}, "made": {"Si–N": 5}}, "neighbours_Å": "N 2.08, N 2.16, N 2.17, N 2.29", "guest's_Bader_charge_e": 2.06, "cell's_moment_μB": 1.0, "guest's_Hirshfeld_moment_μB": 0.69, "highest_filled_level": {"over_the_film's_valence_edge_eV": 0.41, "share_on_the_guest": 0.63}, "lowest_empty_level": {"over_the_film's_valence_edge_eV": 1.57, "share_on_the_guest": 0.64}, "atoms_within_3.6_Å_of_the_guest_xyz": "N -1.34 -1.43 -0.69; N 1.40 0.01 -1.65; N 0.15 0.73 2.04; N -1.46 1.30 -1.18; Si -2.43 -0.30 -1.36; Si 1.79 1.58 1.84; N 1.20 -2.09 1.91; N 2.48 1.85 0.27; Si 0.79 -0.69 2.93; Si 2.99 0.60 -0.84; Si -2.72 1.86 -0.06; N -1.95 2.27 1.44; Si -1.30 1.42 2.77; Si -1.29 -3.12 -0.53; Si 1.61 -1.34 -2.75; N -0.90 -1.50 3.01; N 2.42 0.23 2.65"}, "cell 2": {"from_its_crystal_eV": 1.22, "charge_correction_in_that_eV": 1.46, "film's_bonds_changed": {"broken": {"Si–N": 3}, "made": {"Si–N": 3}}, "neighbours_Å": "N 2.05, N 2.13, N 2.32, N 2.49, N 2.50, N 2.90, N 2.91", "guest's_Bader_charge_e": 2.06, "cell's_moment_μB": 1.0, "guest's_Hirshfeld_moment_μB": 0.61, "highest_filled_level": {"over_the_film's_valence_edge_eV": 0.69, "share_on_the_guest": 0.55}, "lowest_empty_level": {"over_the_film's_valence_edge_eV": 1.55, "share_on_the_guest": 0.47}, "atoms_within_3.6_Å_of_the_guest_xyz": "N -0.03 -0.07 -2.05; N -0.28 -1.58 1.40; N 0.95 1.95 0.84; N 2.44 -0.46 0.11; N -1.36 0.69 1.98; Si -0.14 1.84 2.22; N -2.25 1.81 -0.16; N -1.36 -2.26 -1.22; Si 1.04 1.12 -2.50; Si -1.47 -0.93 -2.36; Si 2.57 1.21 0.77; Si -1.65 -0.97 2.27; Si -2.94 0.88 1.17; N 0.91 2.69 -1.78; Si -0.36 -3.30 1.12; Si 0.75 3.44 -0.26; N -3.15 -0.77 1.50"}, "cell 3": {"from_its_crystal_eV": 1.67, "charge_correction_in_that_eV": 2.03, "film's_bonds_changed": "none", "neighbours_Å": "N 2.07, N 2.28, N 2.29, N 2.44, N 3.03", "guest's_Bader_charge_e": 2.0, "cell's_moment_μB": 1.0, "guest's_Hirshfeld_moment_μB": 0.7, "highest_filled_level": {"over_the_film's_valence_edge_eV": -0.52, "share_on_the_guest": 0.62}, "lowest_empty_level": {"over_the_film's_valence_edge_eV": 0.86, "share_on_the_guest": 0.6}, "atoms_within_3.6_Å_of_the_guest_xyz": "N 1.28 -1.11 1.19; N -2.13 -0.80 -0.15; N -0.68 0.04 -2.19; N -0.82 0.16 2.29; Si 0.04 -1.38 2.34; Si -1.81 -2.42 -0.27; N 1.37 -1.76 -2.05; Si 0.48 1.21 -2.81; Si -0.22 -1.67 -2.61; N -0.74 -2.78 1.35; N 1.77 1.78 -1.97; Si 0.10 1.69 2.91; Si -3.40 0.30 -0.35; N 3.11 1.51 0.11; N -3.12 1.29 1.06; N -1.14 -2.84 -1.80; N 1.73 2.04 2.34"}, "cell 4": {"from_its_crystal_eV": 1.4, "charge_correction_in_that_eV": 2.0, "film's_bonds_changed": "none", "neighbours_Å": "N 2.05, N 2.20, N 2.29, N 2.31, N 2.78, N 2.86", "guest's_Bader_charge_e": 2.01, "cell's_moment_μB": 1.0, "guest's_Hirshfeld_moment_μB": 0.64, "highest_filled_level": {"over_the_film's_valence_edge_eV": 0.09, "share_on_the_guest": 0.58}, "lowest_empty_level": {"over_the_film's_valence_edge_eV": 1.52, "share_on_the_guest": 0.52}, "atoms_within_3.6_Å_of_the_guest_xyz": "N 1.13 1.33 1.06; N -0.02 -2.07 0.76; N -2.07 0.21 -0.96; N 1.38 1.04 -1.54; N 0.89 -1.56 -2.12; Si 1.96 2.02 -0.20; N 0.12 -0.45 2.82; Si 0.65 -2.75 -0.78; Si 0.69 1.12 2.68; Si 0.96 -1.86 2.24; Si 2.19 -0.37 -2.14; Si -2.36 -1.48 -1.75; Si -3.13 1.05 0.32; Si -1.72 -2.50 1.46; N -2.72 0.63 1.98; Si -2.09 1.49 -2.28; N 2.54 -1.27 1.95; N -1.36 -2.86 -1.39"}}}, "+4": {"mean_from_its_crystal_eV": {"r²SCAN": 2.84, "r²SCAN+rVV10": 2.62, "PBEsol": 2.39}, "mean_from_the_free_atom_eV": {"r²SCAN": -2.83, "r²SCAN+rVV10": -3.34, "PBEsol": -4.4, "HSE06": -3.66, "DD-PBE0": -3.66}, "r²SCAN_lowest_sites": {"cell 1": {"from_its_crystal_eV": 3.75, "charge_correction_in_that_eV": 3.06, "film's_bonds_changed": {"broken": {"Si–N": 5}, "made": {"Si–N": 5}}, "neighbours_Å": "N 2.00, N 2.10, N 2.14, N 2.17", "guest's_Bader_charge_e": 2.47, "cell's_moment_μB": 0, "lowest_empty_level": {"over_the_film's_valence_edge_eV": 0.2, "share_on_the_guest": 0.63}, "atoms_within_3.6_Å_of_the_guest_xyz": "N -1.27 -1.45 -0.53; N 1.46 -0.07 -1.50; N -1.41 1.22 -1.05; N 0.20 0.64 2.06; Si -2.43 -0.38 -1.27; Si 1.85 1.52 1.95; N 2.53 1.78 0.36; N 1.26 -2.18 2.01; Si 0.85 -0.77 3.01; Si 3.10 0.55 -0.74; Si -2.69 1.80 0.06; N -1.90 2.19 1.54; Si -1.25 1.34 2.86; Si 1.66 -1.42 -2.65; Si -1.23 -3.19 -0.41; Si -0.84 2.60 -2.21; Si 1.76 1.10 -2.88; N -0.84 -1.57 3.11"}, "cell 2": {"from_its_crystal_eV": 2.21, "charge_correction_in_that_eV": 2.84, "film's_bonds_changed": {"broken": {"Si–N": 3}, "made": {"Si–N": 3}}, "neighbours_Å": "N 2.02, N 2.04, N 2.27, N 2.34, N 2.42, N 2.80", "guest's_Bader_charge_e": 2.43, "cell's_moment_μB": 0, "lowest_empty_level": {"over_the_film's_valence_edge_eV": 0.8, "share_on_the_guest": 0.62}, "atoms_within_3.6_Å_of_the_guest_xyz": "N -0.49 -1.45 1.31; N -0.15 0.15 -2.03; N 2.26 -0.19 0.00; N 0.79 2.09 0.69; N -1.44 0.84 1.76; N -1.50 -2.00 -1.26; Si 2.44 1.46 0.70; Si -0.29 2.03 2.11; Si -1.83 -0.77 2.20; Si -1.61 -0.68 -2.42; Si 0.86 1.36 -2.62; N -2.45 2.06 -0.25; Si -0.54 -3.17 1.05; Si -3.10 1.09 1.05; N 0.64 -3.42 -0.20; N 1.96 -1.22 2.63; Si 0.32 -1.75 3.03; Si -0.13 -3.08 -1.70; N 0.73 2.91 -1.89"}, "cell 3": {"from_its_crystal_eV": 2.94, "charge_correction_in_that_eV": 3.28, "film's_bonds_changed": {"broken": {"Si–N": 2}, "made": {"Si–N": 2}}, "neighbours_Å": "N 2.00, N 2.05, N 2.23, N 2.31, N 2.31, N 2.39", "guest's_Bader_charge_e": 2.44, "cell's_moment_μB": 0, "lowest_empty_level": {"over_the_film's_valence_edge_eV": 0.73, "share_on_the_guest": 0.52}, "atoms_within_3.6_Å_of_the_guest_xyz": "N 0.37 1.89 -0.55; N -1.68 -1.14 -0.30; N 1.42 -1.69 0.29; N -1.63 0.94 1.35; N 0.30 -0.78 -2.16; N 1.69 0.83 1.47; Si 0.93 2.42 0.98; Si -2.65 -0.38 0.84; Si 2.73 -0.38 0.59; Si 1.05 -2.26 -1.46; Si -1.46 -0.90 -2.77; Si -1.65 -2.83 -0.25; Si -1.94 2.60 0.88; Si -0.40 3.03 -1.62; N -2.48 0.42 -2.38; N 3.36 0.09 -0.91; N -0.49 2.93 2.02; N -0.37 -3.26 -1.47"}, "cell 4": {"from_its_crystal_eV": 2.47, "charge_correction_in_that_eV": 3.24, "film's_bonds_changed": {"broken": {"Si–N": 2}, "made": {"Si–N": 1}}, "neighbours_Å": "N 2.02, N 2.08, N 2.14, N 2.15, N 2.47, N 2.65", "guest's_Bader_charge_e": 2.45, "cell's_moment_μB": 0, "lowest_empty_level": {"over_the_film's_valence_edge_eV": 0.4, "share_on_the_guest": 0.58}, "atoms_within_3.6_Å_of_the_guest_xyz": "N 1.17 -1.44 0.81; N -1.46 -0.38 1.44; N 0.59 2.05 -0.25; N 0.69 0.17 -2.03; N -0.92 -2.21 -0.60; N -1.93 1.20 -1.36; Si -2.25 -1.58 0.46; Si 0.78 -2.69 -0.27; Si 1.54 1.61 -1.77; Si -1.11 2.54 -0.67; Si 1.78 -1.11 2.30; Si -1.18 0.05 3.06; Si 1.61 -1.06 -2.80; N 0.61 0.01 3.34; N 1.53 -2.48 -1.80; N -1.82 2.79 0.82; Si -1.71 0.54 -2.97; Si 1.28 3.06 1.11; N -3.40 -0.96 -0.60"}}}}, "doubts": ["Some of these results are doubtful; see the notes after them."], "notes_on_the_results": {"doubts": ["No lower charge than the stablest was tried.", "At charge 0 in cell 1, the guest binds to or undoes a flaw of the cell's own (N with 2 bonds, N with 4 bonds, Si with 5 bonds), which may hold some of the charge, and may be rarer in a real film.", "At charge 0 in cell 2, the guest binds to or undoes a flaw of the cell's own (N with 4 bonds, Si with 5 bonds), which may hold some of the charge, and may be rarer in a real film.", "At charge 0 in cell 3, the guest binds to or undoes a flaw of the cell's own (N with 2 bonds, N with 4 bonds), which may hold some of the charge, and may be rarer in a real film.", "At charge 0 in cell 4, the guest binds to or undoes a flaw of the cell's own (N with 2 bonds, N with 4 bonds), which may hold some of the charge, and may be rarer in a real film.", "At charge +1 in cell 1, the guest binds to or undoes a flaw of the cell's own (N with 2 bonds, N with 4 bonds, Si with 5 bonds), which may hold some of the charge, and may be rarer in a real film.", "At charge +1 in cell 2, the guest binds to or undoes a flaw of the cell's own (Si with 5 bonds), which may hold some of the charge, and may be rarer in a real film.", "At charge +1 in cell 3, the guest binds to or undoes a flaw of the cell's own (N with 2 bonds), which may hold some of the charge, and may be rarer in a real film.", "At charge +1 in cell 4, the guest binds to or undoes a flaw of the cell's own (N with 2 bonds, N with 4 bonds), which may hold some of the charge, and may be rarer in a real film.", "At charge +1 in cell 4, the charge may only just stay at the guest, as it didn't in the search's first look, which can have been at another site.", "At charge +2 in cell 1, the guest binds to or undoes a flaw of the cell's own (N with 2 bonds, N with 4 bonds), which may hold some of the charge, and may be rarer in a real film.", "At charge +2 in cell 2, the guest binds to or undoes a flaw of the cell's own (Si with 5 bonds), which may hold some of the charge, and may be rarer in a real film.", "At charge +2 in cell 3, the guest binds to or undoes a flaw of the cell's own (N with 2 bonds, N with 4 bonds, Si with 5 bonds), which may hold some of the charge, and may be rarer in a real film.", "At charge +2 in cell 4, the guest binds to or undoes a flaw of the cell's own (N with 2 bonds, N with 4 bonds, Si with 5 bonds), which may hold some of the charge, and may be rarer in a real film.", "At charge +3 in cell 1, the guest binds to or undoes a flaw of the cell's own (N with 2 bonds, N with 4 bonds, Si with 5 bonds), which may hold some of the charge, and may be rarer in a real film.", "At charge +3 in cell 2, the guest binds to or undoes a flaw of the cell's own (N with 2 bonds, N with 4 bonds), which may hold some of the charge, and may be rarer in a real film.", "At charge +3 in cell 3, the guest binds to or undoes a flaw of the cell's own (N with 2 bonds, N with 4 bonds), which may hold some of the charge, and may be rarer in a real film.", "At charge +3 in cell 4, the guest binds to or undoes a flaw of the cell's own (N with 2 bonds), which may hold some of the charge, and may be rarer in a real film.", "At charge +4 in cell 1, the guest binds to or undoes a flaw of the cell's own (N with 2 bonds, N with 4 bonds, Si with 5 bonds), which may hold some of the charge, and may be rarer in a real film.", "At charge +4 in cell 2, the guest binds to or undoes a flaw of the cell's own (N with 2 bonds, N with 4 bonds), which may hold some of the charge, and may be rarer in a real film.", "At charge +4 in cell 3, the guest binds to or undoes a flaw of the cell's own (N with 2 bonds), which may hold some of the charge, and may be rarer in a real film.", "At charge +4 in cell 4, the guest binds to or undoes a flaw of the cell's own (N with 2 bonds, Si with 5 bonds), which may hold some of the charge, and may be rarer in a real film.", "At charge +4, the cells' sites rank quite differently in PBEsol than in r²SCAN, so the mean there is probably too high, and its levels unsure."]}, "run_times": ["the guest's starting places, by geometry alone, 4 runs: 8 to 39 s each on 4 vCPUs (AMD EPYC 9755, Intel Xeon).", "relaxations with a learned potential, and not DFT, 40 runs (113 atoms): 5 to 31 s each on one shared H100.", "relaxations at each charge, in r²SCAN at the searches' cutoff, in our DFT code, 4 runs (113 atoms): 122 to 154 s each on one H100.", "single points in r²SCAN, then r²SCAN+rVV10, then PBEsol, with the search for lower states, in our DFT code, 24 runs (112 to 113 atoms): 47 to 320 s each on 8 vCPUs (AMD EPYC, AMD EPYC 9755, Intel Xeon).", "single points in HSE06, then DD-PBE0, with the search for lower states, in our DFT code, 4 runs (112 atoms): 13 to 22 s each on one H200.", "relaxations at each charge, in r²SCAN at the searches' cutoff, in our DFT code, 3 runs (113 atoms): 414 to 828 s each on 4 vCPUs (AMD EPYC 9755).", "single points in HSE06, then DD-PBE0, with the search for lower states, in our DFT code, 20 runs (113 atoms): 13 to 39 s each on one H100.", "relaxations of the film with the guest taken out, in r²SCAN at the searches' cutoff, in our DFT code, 4 runs (112 atoms): 324 to 566 s each on 4 vCPUs (AMD EPYC 9755).", "single points in r²SCAN, with the search for lower states, in our DFT code, 4 runs (112 atoms): 74 to 1,117 s each on 8 vCPUs (AMD EPYC 9755).", "the free atom in r²SCAN, in our DFT code (1 atoms): 1,480 s on 8 vCPUs (AMD EPYC 9755).", "the free atom in r²SCAN+rVV10, in our DFT code (1 atoms): 1,393 s on 8 vCPUs (AMD EPYC 9755).", "the free atom in PBEsol, in our DFT code (1 atoms): 1,204 s on 8 vCPUs (AMD EPYC 9755).", "the free atom in HSE06, in our DFT code (1 atoms): 2,988 s on 8 vCPUs (AMD EPYC 9755).", "the free atom in DD-PBE0, in our DFT code (1 atoms): 1,268 s on 8 vCPUs (AMD EPYC 9755).", "the guest's own crystal, relaxed in r²SCAN, in our DFT code (2 atoms): 22 s on 8 vCPUs (AMD EPYC 9755).", "the guest's own crystal, relaxed in r²SCAN+rVV10, in our DFT code (2 atoms): 23 s on 8 vCPUs (AMD EPYC 9755).", "the guest's own crystal, relaxed in PBEsol, in our DFT code (2 atoms): 19 s on 8 vCPUs (AMD EPYC 9755)."]}